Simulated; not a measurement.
{"formula": "WSb2O6", "space_group": "P-1", "property": "electronic permittivity and Born charges", "method": {"name": "HSE06 perturbation theory, with the ions held, on the structure from r²SCAN", "program": "dft", "known_error": "In our tests of HSE06 on 19 crystals without moments, the electronic permittivity was typically 2% from the measured one, and at worst 35% too low."}, "notes": ["The indices and the reflectance, at normal incidence, hold well below the gap and above the vibrations, and the polarisability is by Clausius and Mossotti's relation. A single permittivity is a mean over directions, and the single index and the reflectance follow from the mean electronic permittivity. The principal indices are listed lowest first, and the birefringence is their spread.", "Tensors have x along a and y in the plane of a and b, and a Born tensor is that of the atom at its site's listed position, with a row for each direction of the field. An element's sites are numbered in the structure's order.", "The structure's stability wasn't tested in HSE06.", "The values leave out spin–orbit coupling.", "The remaining notes are on the crystal's structure and ground state.", "The gap in r²SCAN is typically 20 to 30% too narrow, by our tests."], "caution": "Some of these results are doubtful; see the notes after them.", "values": {"electronic_permittivity": 5.06, "refractive_index": 2.25, "principal_refractive_indices": [2.156, 2.226, 2.361], "birefringence": 0.205, "reflectance_below_the_gap": 0.148, "electronic_polarisability_Å3_per_formula_unit": 17.6, "electronic_permittivity_tensor": [[4.88, 0.18, -0.13], [0.18, 4.8, -0.15], [-0.13, -0.15, 5.5]], "born_charges_e": [{"site": "W1", "mean": 7.92, "tensor": [[7.89, -0.12, 0.21], [0.7, 8.11, -0.8], [0.81, -1.29, 7.76]]}, {"site": "W2", "mean": 7.98, "tensor": [[8.44, 0.19, -0.57], [-0.58, 7.71, 0.26], [-1.05, 0.78, 7.8]]}, {"site": "Sb1", "mean": 4.11, "tensor": [[3.92, 0.2, -0.68], [0.21, 3.57, 0.33], [-0.76, 0.65, 4.84]]}, {"site": "Sb2", "mean": 4.24, "tensor": [[3.63, 0.34, 0.26], [0.33, 3.97, -0.68], [0.53, -1.02, 5.11]]}, {"site": "Sb3", "mean": 4.1, "tensor": [[3.52, 0.2, 0.53], [0.1, 3.87, -0.83], [0.65, -0.97, 4.9]]}, {"site": "Sb4", "mean": 4.22, "tensor": [[4.07, 0.11, -0.6], [0.19, 3.53, 0.55], [-0.98, 0.69, 5.04]]}, {"site": "O1", "mean": -2.64, "tensor": [[-5.46, -0.33, 0.19], [-0.29, -1.21, 0.02], [0.08, 0.03, -1.26]]}, {"site": "O2", "mean": -3.01, "tensor": [[-2.04, 0.04, 1.64], [0.41, -2.36, -1.02], [1.93, -1.23, -4.64]]}, {"site": "O3", "mean": -2.49, "tensor": [[-3.29, 0.23, -0.52], [-0.76, -1.29, 0.83], [-0.44, 0.77, -2.89]]}, {"site": "O4", "mean": -2.53, "tensor": [[-1.39, -1.01, 0.77], [-0.04, -3.27, -0.62], [0.71, -0.45, -2.92]]}, {"site": "O5", "mean": -2.95, "tensor": [[-2.37, 0.69, -1.02], [0.55, -2.21, 1.7], [-1.55, 2.06, -4.26]]}, {"site": "O6", "mean": -2.71, "tensor": [[-1.49, -0.85, -0.12], [-1.02, -5.34, -0.31], [-0.1, -0.18, -1.29]]}, {"site": "O7", "mean": -2.59, "tensor": [[-1.21, -0.04, -0.13], [0.05, -5.23, 0.32], [-0.08, 0.24, -1.35]]}, {"site": "O8", "mean": -3.02, "tensor": [[-2.23, 0.43, -0.95], [0.14, -1.69, 1.38], [-1.17, 1.5, -5.12]]}, {"site": "O9", "mean": -2.46, "tensor": [[-1.34, -0.97, 0.71], [0.03, -3.24, -0.54], [0.68, -0.42, -2.79]]}, {"site": "O10", "mean": -2.54, "tensor": [[-3.4, 0.21, -0.53], [-0.78, -1.27, 0.83], [-0.33, 0.79, -2.95]]}, {"site": "O11", "mean": -2.91, "tensor": [[-1.67, 0.34, 1.23], [0.48, -2.46, -1.42], [1.39, -1.94, -4.59]]}, {"site": "O12", "mean": -2.72, "tensor": [[-5.57, 0.36, -0.41], [0.28, -1.19, -0.01], [-0.34, -0.01, -1.38]]}]}, "measured": ["Measured on (SbO)2WO4 (tungstibite, P21212): refractive index 2.58 (single crystal, at 589 nm, greatest principal value).", "Measured on (SbO)2WO4 (tungstibite, P21212): refractive index 2.4 (single crystal, at 589 nm, middle principal value).", "Measured on (SbO)2WO4 (tungstibite, P21212): refractive index 2.285 (single crystal, at 589 nm, least principal value)."], "structure": {"cell": {"a": 7.471, "b": 7.501, "c": 10.252, "alpha": 70.81, "beta": 71.17, "gamma": 83.31}, "sites": [["W", "2i", 0.2277, 0.2714, 0.0107], ["W", "2i", 0.2681, 0.7734, -0.0002], ["Sb", "2i", 0.0683, 0.1255, 0.671], ["Sb", "2i", 0.1279, 0.5683, 0.6682], ["Sb", "2i", 0.3787, 0.9235, 0.3335], ["Sb", "2i", 0.425, 0.374, 0.3319], ["O", "2i", 0.0246, 0.7439, 0.9432], ["O", "2i", 0.0895, 0.7337, 0.1866], ["O", "2i", 0.1241, 0.8023, 0.434], ["O", "2i", 0.1942, 0.3774, 0.5635], ["O", "2i", 0.2424, 0.0895, 0.1852], ["O", "2i", 0.2504, 0.4747, 0.0599], ["O", "2i", 0.2453, 0.0253, 0.9435], ["O", "2i", 0.2659, 0.4031, 0.813], ["O", "2i", 0.3079, 0.1173, 0.4354], ["O", "2i", 0.3833, 0.69, 0.5626], ["O", "2i", 0.4011, 0.7576, 0.8147], ["O", "2i", 0.4749, 0.7541, 0.0577]], "relaxed_in": "r²SCAN", "starting_structure": "a calculated one from the Materials Cloud three-dimensional crystals database, as copied in the data set Massive Atomic Diversity"}, "ground_state": {"method": "r²SCAN", "program": "dft", "energy_above_hull_meV_per_atom": 0, "magnetic_order": "none"}, "notes_on_the_results": {"notes": ["Those differ slightly, which adds to the error of any difference between the runs, and can by itself fail a check.", "The field's k-mesh was a little too coarse. So HSE06's response is corrected by two thirds of the change that r²SCAN shows from that mesh to a converged one, since HSE06's electronic permittivity changed by about that share in our tests. Uncorrected, the mean electronic permittivity is 5.01."]}, "run_times": {"this_property": ["HSE06 single point (36 atoms, 12 k-points): 37 s on 16 vCPUs (AMD EPYC).", "HSE06 DFPT permittivity and Born charges with their ground state (36 atoms, 12 k-points): 24 min on 32 vCPUs (AMD EPYC).", "r²SCAN DFPT permittivity and Born charges with their ground state (36 atoms, 12 k-points): 3.9 min on 16 vCPUs (Intel Xeon).", "r²SCAN DFPT permittivity and Born charges with their ground state (36 atoms, 40 k-points, further k-points of its own for the field's response): 3.0 min on 16 vCPUs (AMD EPYC).", "Together these used 15 vCPU-hours."]}}